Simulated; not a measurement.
{"material": "amorphous SiO₂/largely crystalline HfO₂ with an oxide layer of 50% Bi and 50% Zr", "family": "dipole layers between amorphous silica and largely crystalline hafnia", "design": {"dopant": "Bi", "codopant": "Zr", "share": 50}, "added_cations_1e14_per_cm2": {"Bi": 3.63, "Zr": 3.63}, "method": "Learned potentials made this structure. NEP89 quenched the two films, and PET-MAD relaxed them, and then, with every mass set to 25 u, melted the middle of the stack at 5000 K, held it at 3200 K for 4.5 ps, cooled it to 1400 K in 9 ps and then to 100 K, and relaxed it. r²SCAN at 500 eV (PAW, Γ point, dipole correction) then relaxed it for up to 12 steps, towards 0.12 eV/Å. Atoms tagged 0 stayed where the potentials put them, and those tagged 2 moved as one body. The undoped stacks' and crystalline oxides' values were calculated beforehand in the DFT code, with the same PAW files. A threshold shift is the vacuum step of a blank, which is the same stack with a layer of HfO₂, less this stack's.", "check_against_measurements": "This method missed its check: for six elements, differences between mean shifts were 0.32 V off, where 0.25 was allowed and predicting no change gives 0.44. That supports a large change's direction, and not its size. The other quantities are unchecked. No measured shift was compared for Bi. No measured shift was compared for Zr.", "limits": "There is no silicon channel, gate metal or fixed charge, and the layer was put at the interface by hand. The potentials have no explicit long-range electrostatics. PET-MAD's energies favour large dipoles more than r²SCAN's do, so it probably exaggerates differences between layers. The slab's free faces can set its gap. The melt's height is fixed by an assumed volume for each oxide, which the added thickness mostly repeats.", "note": "This is one small glass. Its step scatters from glass to glass by 0.6 to 1.2 V, depending on the layer, so only the mean of many is a prediction. A state's shares are as the DFT code divides it among the atoms, and another division would give other shares.", "zero_of_the_shifts": "The blank only adds HfO₂ to HfO₂, which should shift nothing, yet its vacuum step lies 0.26 ± 0.05 V from that of the stack with no layer, for an unknown cause. So the zero of these shifts is unsure by about that much, and those from the blank were mostly more negative than the measured ones.", "threshold_shift_of_all_cells_V": {"mean": -0.333, "standard_error": 0.068, "cells": 127, "mean_from_the_stack_with_no_layer": -0.069}, "r2SCAN": {"vacuum_step_hafnia_less_silica_eV": -0.256, "slab_gap_eV": 3.715, "highest_filled_state_shares": {"Si": 0.0, "O": 0.95, "Hf": 0.04, "Zr": 0.0, "Bi": 0.0}, "lowest_empty_state_shares": {"Si": 0.01, "O": 0.41, "Hf": 0.07, "Zr": 0.18, "Bi": 0.34}, "threshold_shift_V": -0.14, "largest_force_left_eV_per_angstrom": 0.102, "dopants": {"Bi": {"effective_coordination_number": 4.69, "oxygen_bond_angstrom": 2.311, "share_of_its_oxygens_on_Si": 0.55, "share_of_its_oxygens_on_Hf": 0.4}, "Zr": {"effective_coordination_number": 5.46, "oxygen_bond_angstrom": 2.076, "share_of_its_oxygens_on_Si": 0.43, "share_of_its_oxygens_on_Hf": 0.62}}, "Si_O_Si_bridges": 39, "oxygens_on_one_Si": 19, "O_O_bonds": 0}, "structure_from_the_learned_potentials": {"cell_angstrom": [10.5, 10.5, 30.0], "elements": "Si O O Si Si Si Si O O Si Si O Si O O O O O O Si O O Si O O O O Si O Si O Si O O O O O O Si O O O Si O Si O Si Si O Si O Si Si O O Si O O O O O O O Si O Si O O O O O O O O O O Hf O O O O O O Hf Hf O Hf Hf Hf Hf O Hf O O Hf Hf Hf O O O O O O Hf Hf O O O O O O O Hf O O Hf O O O O O Hf O Hf O O O O O O O Hf O Hf O Hf Hf O O O Hf O Hf Hf O Zr O O O Bi O O O Bi Bi O O Zr Bi Zr O O O Zr O O", "tags": "1110011111001010100011011001101010001010101110000111001010011011011101011112112112111111121112112111212211211121221112212111221212211211211122111111111111111111111111", "positions_angstrom": [[2.14, 9.994, 16.023], [4.441, 4.573, 10.647], [1.873, 6.014, 10.599], [3.596, 3.694, 6.462], [5.059, 10.08, 8.282], [8.473, 4.876, 11.609], [2.841, 5.674, 16.844], [1.117, 3.567, 11.273], [0.686, 8.434, 10.875], [1.803, 7.397, 11.416], [6.963, 6.134, 8.05], [6.933, 4.547, 8.34], [9.906, 9.418, 10.864], [4.485, 0.013, 5.072], [4.528, 10.281, 12.295], [4.47, 0.942, 7.586], [6.944, 9.36, 13.812], [0.477, 1.61, 7.729], [4.698, 9.013, 7.134], [1.615, 8.083, 6.921], [4.434, 5.771, 13.148], [10.305, 5.81, 9.134], [4.222, 6.594, 6.415], [9.996, 5.204, 11.358], [8.019, 3.708, 10.54], [10.227, 4.294, 7.072], [6.672, 10.283, 8.449], [4.53, 9.108, 11.194], [3.238, 3.514, 12.773], [5.058, 1.201, 6.069], [8.354, 4.174, 13.05], [3.952, 9.093, 5.671], [10.019, 10.445, 9.594], [4.401, 7.62, 5.134], [2.312, 8.982, 5.712], [0.42, 6.954, 6.849], [9.523, 5.552, 15.615], [8.428, 6.353, 7.347], [4.297, 3.316, 9.567], [5.656, 6.439, 7.158], [3.281, 8.097, 11.392], [4.059, 3.789, 8.01], [2.364, 2.652, 11.69], [3.28, 2.289, 10.384], [7.183, 3.243, 9.229], [4.502, 2.638, 5.618], [7.608, 0.792, 7.55], [0.862, 3.185, 7.546], [8.03, 2.126, 8.421], [7.246, 7.596, 10.735], [9.775, 10.298, 12.236], [0.736, 4.882, 10.182], [9.959, 5.845, 7.588], [2.048, 3.235, 6.446], [7.516, 6.212, 11.59], [10.395, 0.1, 7.983], [6.848, 7.158, 9.265], [1.39, 3.783, 8.973], [3.802, 5.15, 5.814], [4.431, 9.705, 9.697], [1.635, 1.567, 12.696], [8.996, 0.065, 7.121], [6.98, 7.129, 16.192], [4.537, 4.389, 12.279], [0.916, 9.347, 7.722], [9.842, 3.94, 15.499], [5.755, 2.585, 9.597], [8.534, 8.541, 10.776], [6.688, 1.162, 6.234], [1.579, 7.097, 13.011], [2.917, 7.122, 7.33], [5.79, 3.493, 12.688], [3.84, 0.104, 20.828], [0.82, 0.488, 15.694], [7.962, 1.146, 18.255], [6.837, 0.137, 24.928], [7.014, 3.061, 14.195], [1.337, 0.64, 20.696], [8.767, 5.914, 23.288], [1.016, 8.1, 20.203], [6.285, 9.625, 18.429], [10.031, 3.873, 22.547], [1.871, 8.479, 15.455], [7.794, 2.969, 19.238], [7.336, 5.115, 16.902], [10.35, 5.622, 19.875], [2.854, 0.819, 19.158], [5.934, 6.347, 20.042], [0.34, 2.22, 21.559], [5.365, 5.714, 23.798], [9.242, 7.418, 21.251], [5.63, 2.18, 21.931], [6.403, 4.218, 20.05], [3.678, 9.305, 23.756], [6.203, 0.863, 17.137], [10.431, 5.776, 21.977], [7.704, 7.492, 22.582], [4.096, 2.686, 20.429], [5.323, 9.676, 16.234], [4.695, 8.176, 14.189], [6.749, 4.715, 24.772], [1.421, 3.668, 20.477], [0.469, 7.414, 23.052], [5.597, 9.756, 23.738], [5.511, 7.979, 17.271], [6.637, 8.24, 20.927], [7.511, 2.58, 22.838], [6.316, 5.98, 22.012], [4.523, 1.557, 18.052], [3.646, 7.51, 21.468], [2.089, 2.377, 22.673], [0.457, 3.533, 16.606], [2.841, 0.448, 22.5], [6.163, 7.784, 23.908], [9.599, 8.233, 14.4], [9.569, 7.39, 19.242], [3.868, 5.269, 20.029], [6.482, 0.169, 22.12], [4.723, 4.0, 22.774], [8.842, 4.354, 18.137], [3.611, 6.445, 24.3], [3.029, 4.0, 21.659], [8.3, 1.514, 13.625], [7.111, 10.057, 20.162], [8.646, 9.171, 23.199], [9.99, 0.705, 22.643], [7.661, 6.831, 18.902], [9.002, 2.301, 24.877], [9.073, 9.538, 19.88], [1.938, 5.54, 22.265], [4.558, 1.191, 23.324], [2.751, 7.091, 19.773], [8.372, 10.371, 16.126], [8.279, 0.829, 23.758], [5.678, 5.573, 18.006], [10.371, 9.184, 21.875], [8.403, 3.956, 23.973], [9.682, 2.574, 19.87], [1.663, 2.202, 18.419], [6.616, 1.594, 20.232], [2.561, 7.572, 23.056], [1.556, 9.504, 22.804], [4.73, 3.685, 18.653], [0.138, 7.264, 15.655], [3.449, 4.222, 17.151], [8.703, 10.028, 14.164], [0.073, 3.215, 14.188], [4.497, 7.68, 19.003], [2.444, 9.987, 17.625], [1.922, 2.3, 14.952], [1.878, 5.784, 15.482], [8.372, 3.334, 15.764], [1.883, 6.084, 18.096], [9.758, 0.095, 17.675], [6.531, 6.875, 14.039], [3.936, 6.828, 16.366], [5.96, 1.474, 15.125], [5.098, 10.253, 14.215], [9.864, 2.165, 12.263], [3.119, 6.981, 14.233], [5.925, 8.254, 11.394], [10.069, 8.094, 17.371], [3.221, 0.232, 15.043], [0.425, 3.834, 18.704], [6.411, 4.838, 15.104], [6.455, 3.153, 17.583]]}, "structure_after_r2SCAN": {"cell_angstrom": [10.5, 10.5, 30.0], "elements": "Si O O Si Si Si Si O O Si Si O Si O O O O O O Si O O Si O O O O Si O Si O Si O O O O O O Si O O O Si O Si O Si Si O Si O Si Si O O Si O O O O O O O Si O Si O O O O O O O O O O Hf O O O O O O Hf Hf O Hf Hf Hf Hf O Hf O O Hf Hf Hf O O O O O O Hf Hf O O O O O O O Hf O O Hf O O O O O Hf O Hf O O O O O O O Hf O Hf O Hf Hf O O O Hf O Hf Hf O Zr O O O Bi O O O Bi Bi O O Zr Bi Zr O O O Zr O O", "tags": "1110011111001010100011011001101010001010101110000111001010011011011101011112112112111111121112112111212211211121221112212111221212211211211122111111111111111111111111", "positions_angstrom": [[2.367, 9.878, 15.974], [4.525, 4.514, 10.658], [1.955, 6.028, 10.551], [3.596, 3.694, 6.462], [5.059, 10.08, 8.282], [8.558, 4.849, 11.591], [3.095, 5.476, 16.698], [1.262, 3.62, 11.302], [0.8, 8.42, 10.859], [1.882, 7.366, 11.435], [6.963, 6.134, 8.05], [6.933, 4.547, 8.34], [10.0, 9.376, 10.839], [4.485, 0.013, 5.072], [4.64, 10.262, 12.279], [4.47, 0.942, 7.586], [7.128, 9.283, 13.722], [0.477, 1.61, 7.729], [4.698, 9.013, 7.134], [1.615, 8.083, 6.921], [4.616, 5.659, 13.132], [10.339, 5.816, 9.128], [4.222, 6.594, 6.415], [10.076, 5.188, 11.34], [8.064, 3.711, 10.518], [10.227, 4.294, 7.072], [6.672, 10.283, 8.449], [4.605, 9.08, 11.193], [3.39, 3.385, 12.773], [5.058, 1.201, 6.069], [8.463, 4.154, 13.035], [3.952, 9.093, 5.671], [10.057, 10.432, 9.593], [4.401, 7.62, 5.134], [2.312, 8.982, 5.712], [0.42, 6.954, 6.849], [9.755, 5.435, 15.603], [8.428, 6.353, 7.347], [4.339, 3.293, 9.548], [5.656, 6.439, 7.158], [3.378, 8.051, 11.496], [4.059, 3.789, 8.01], [2.456, 2.618, 11.668], [3.321, 2.258, 10.329], [7.205, 3.248, 9.228], [4.502, 2.638, 5.618], [7.608, 0.792, 7.55], [0.862, 3.185, 7.546], [8.03, 2.126, 8.421], [7.324, 7.576, 10.723], [9.911, 10.243, 12.211], [0.805, 4.894, 10.172], [9.959, 5.845, 7.588], [2.048, 3.235, 6.446], [7.605, 6.191, 11.568], [10.395, 0.1, 7.983], [6.88, 7.154, 9.262], [1.39, 3.783, 8.973], [3.802, 5.15, 5.814], [4.433, 9.656, 9.69], [1.712, 1.493, 12.598], [8.996, 0.065, 7.121], [7.186, 7.017, 16.194], [4.68, 4.27, 12.277], [0.916, 9.347, 7.722], [10.043, 3.826, 15.459], [5.79, 2.557, 9.576], [8.634, 8.494, 10.75], [6.688, 1.162, 6.234], [1.654, 7.011, 13.021], [2.917, 7.122, 7.33], [5.934, 3.372, 12.674], [4.164, -0.143, 20.755], [1.039, 0.368, 15.702], [8.241, 0.947, 18.181], [7.121, -0.141, 24.844], [7.185, 2.981, 14.179], [1.647, 0.414, 20.596], [9.051, 5.635, 23.204], [1.279, 7.872, 20.125], [6.514, 9.427, 18.361], [10.315, 3.595, 22.462], [2.077, 8.374, 15.388], [8.053, 2.745, 19.176], [7.584, 4.985, 16.927], [10.698, 5.407, 19.788], [3.166, 0.64, 19.109], [6.162, 6.102, 19.978], [0.613, 1.949, 21.48], [5.649, 5.435, 23.713], [9.518, 7.136, 21.157], [5.902, 1.912, 21.85], [6.636, 3.976, 19.963], [3.962, 9.026, 23.672], [6.487, 0.692, 17.062], [10.718, 5.5, 21.902], [7.988, 7.213, 22.498], [4.351, 2.418, 20.332], [5.541, 9.555, 16.167], [4.91, 8.077, 14.148], [7.033, 4.436, 24.688], [1.675, 3.422, 20.426], [0.753, 7.136, 22.968], [5.881, 9.478, 23.653], [5.674, 7.857, 17.197], [6.915, 7.962, 20.828], [7.795, 2.302, 22.754], [6.601, 5.704, 21.924], [4.806, 1.367, 17.973], [3.936, 7.199, 21.382], [2.373, 2.098, 22.588], [0.688, 3.368, 16.53], [3.125, 0.17, 22.416], [6.447, 7.506, 23.824], [9.723, 8.11, 14.334], [9.828, 7.135, 19.148], [4.107, 4.996, 19.938], [6.767, -0.109, 22.036], [5.007, 3.722, 22.69], [9.112, 4.148, 18.105], [3.895, 6.167, 24.216], [3.302, 3.717, 21.589], [8.517, 1.458, 13.628], [7.354, 9.792, 20.094], [8.93, 8.892, 23.115], [10.274, 0.427, 22.559], [7.938, 6.513, 18.801], [9.286, 2.022, 24.793], [9.306, 9.257, 19.755], [2.222, 5.261, 22.181], [4.842, 0.913, 23.24], [2.982, 6.808, 19.697], [8.582, 10.203, 16.082], [8.563, 0.551, 23.674], [5.876, 5.364, 17.956], [10.655, 8.897, 21.815], [8.688, 3.678, 23.889], [9.961, 2.317, 19.785], [2.034, 2.071, 18.324], [6.915, 1.344, 20.171], [2.845, 7.294, 22.971], [1.84, 9.225, 22.72], [4.959, 3.471, 18.536], [0.354, 7.142, 15.506], [3.743, 4.021, 16.936], [8.877, 9.939, 14.106], [0.262, 3.15, 14.13], [4.69, 7.462, 18.919], [2.712, 9.822, 17.565], [2.095, 2.229, 14.992], [2.11, 5.634, 15.359], [8.577, 3.231, 15.723], [2.174, 5.823, 17.994], [10.009, -0.153, 17.629], [6.74, 6.763, 14.06], [4.155, 6.67, 16.244], [6.181, 1.36, 15.08], [5.297, 10.168, 14.17], [10.034, 2.114, 12.22], [3.315, 6.912, 14.14], [6.011, 8.254, 11.36], [10.321, 7.895, 17.275], [3.428, 0.136, 15.003], [0.691, 3.616, 18.656], [6.61, 4.738, 15.117], [6.728, 2.959, 17.53]]}, "run_times": ["melt and quench of 2 cells with the learned potential PET-MAD, 64 runs (166 atoms): 2,964 to 5,564 s each on 4 vCPUs (AMD EPYC).", "r²SCAN relaxation, 128 runs (166 atoms): 110 to 725 s each on 16 vCPUs (AMD EPYC, Intel Xeon).", "HSE06 single point, 4 runs (166 atoms): 494 to 808 s each on 16 vCPUs (AMD EPYC, Intel Xeon)."]}